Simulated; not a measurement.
{"formula": "In3Te4", "space_group": "R-3m", "property": "phonon spectrum", "method": {"name": "harmonic phonons by finite displacements in r²SCAN+rVV10", "program": "The DFT code for the forces and phonopy 4.13 for the interpolation, with our own scripts for the force constants and sums", "known_error": "In our tests on crystals that r²SCAN makes metals without moments, the entropy at 298 K was typically 2% from the measured one and at worst 13% too low (13 crystals), the highest optical frequency at Γ, without any longitudinal shift, typically 4% and at worst 14% (14), and the zone's boundary wasn't tested."}, "notes": ["The force constants are from frozen waves at 4 distinct wavevectors, on a superlattice that is at least 8 Å across. The softest waves were calculated again with more k-points.", "The electrons are smeared by 0.15 eV, which weakens any anomaly that comes from the Fermi surface.", "The sums over the modes are given whether or not the crystal survives to each temperature, and leave out anharmonicity, thermal expansion and the electrons' part.", "The k-points can move a metal's low modes far: in our tests a denser mesh raised one by half in one metal, and made a large imaginary one real in another.", "An instability that the Fermi surface causes between the calculated wavevectors could be missed, as could a weak one to a uniform strain.", "The Debye temperature is that of a Debye spectrum with the same mean frequency, and can lie far from the usual one, which rests on the sound waves.", "The dispersion's lines are in the reciprocal axes of the conventional cell, and run from Γ up to the wave that doubles the primitive cell. A point with * is interpolated, which is least sure for the lowest branches, and can make a real mode imaginary. On a superlattice under 10 Å across, a low mode with * can be off by half or more, as one was in our test of HfVGe.", "Wavevectors q are in the reciprocal axes of the conventional cell.", "The values leave out spin–orbit coupling."], "caution": "Some of these results are doubtful; see the notes after them.", "structure": {"cell": {"a": 4.279, "c": 41.023}, "sites": [["In", "3a", 0, 0, 0], ["In", "6c", 0, 0, 0.4257], ["Te", "6c", 0, 0, 0.1279], ["Te", "6c", 0, 0, 0.2907]], "relaxed_in": "r²SCAN+rVV10", "starting_structure": "a calculated one from the Materials Project"}, "values": {"has_imaginary_modes": false, "highest_frequency_cm-1": 159, "optical_frequencies_at_gamma_cm-1": [21, 21, 30, 30, 55, 78, 78, 82, 91, 91, 110, 126, 133, 133, 136, 136, 155, 158], "frequencies_at_zone_boundary_cm-1": {"q = (0, 0, 3/2)": [11, 11, 21, 24, 24, 27, 27, 46, 78, 78, 87, 91, 91, 110, 128, 133, 133, 137, 137, 153, 159], "q = (1/2, 0, 1/2)": [35, 37, 44, 47, 52, 58, 62, 71, 83, 84, 99, 104, 106, 119, 129, 136, 138, 140, 142, 153, 157], "q = (0, 1/2, 1)": [39, 40, 40, 47, 52, 56, 60, 72, 82, 84, 99, 104, 105, 119, 129, 136, 139, 139, 140, 153, 157]}, "dispersion_cm-1": {"(ζ, 0, 0)": {"ζ = 0": [0, 0, 0, 21, 21, 30, 30, 55, 78, 78, 82, 91, 91, 111, 126, 133, 133, 136, 136, 155, 158], "ζ = 3/8*": [35, 35, 42, 45, 50, 55, 65, 73, 81, 85, 99, 101, 102, 119, 126, 136, 138, 139, 140, 152, 154], "ζ = 3/4*": [29, 33, 35, 37, 43, 53, 61, 69, 77, 78, 91, 98, 101, 118, 120, 135, 138, 141, 142, 147, 150], "ζ = 9/8*": [19, 20, 28, 28, 33, 40, 43, 53, 76, 77, 88, 93, 95, 112, 125, 134, 137, 137, 139, 150, 155], "ζ = 3/2": [39, 40, 40, 47, 52, 56, 60, 72, 82, 84, 99, 104, 105, 119, 129, 136, 139, 139, 140, 153, 157]}, "(ζ, ζ, 0)": {"ζ = 0": [0, 0, 0, 21, 21, 30, 30, 55, 78, 78, 82, 91, 91, 111, 126, 133, 133, 136, 136, 155, 158], "ζ = 1/6*": [35, 36, 41, 44, 45, 59, 62, 69, 72, 86, 90, 94, 109, 119, 119, 137, 138, 140, 142, 147, 148], "ζ = 1/4*": [38, 40, 45, 54, 60, 62, 66, 72, 78, 90, 93, 98, 115, 120, 124, 135, 137, 143, 144, 149, 149], "ζ = 1/3*": [37, 39, 45, 48, 67, 68, 69, 78, 78, 95, 95, 95, 117, 123, 123, 133, 136, 146, 146, 148, 148], "ζ = 1/2": [39, 40, 40, 47, 52, 56, 60, 72, 82, 84, 99, 104, 105, 119, 129, 136, 139, 139, 140, 153, 157]}, "(0, 0, ζ)": {"ζ = 0": [0, 0, 0, 21, 21, 30, 30, 55, 78, 78, 82, 91, 91, 111, 126, 133, 133, 136, 136, 155, 158], "ζ = 3/8*": [4, 4, 7, 21, 21, 29, 29, 54, 78, 78, 83, 91, 91, 110, 126, 133, 133, 136, 136, 155, 158], "ζ = 3/4*": [8, 8, 14, 22, 22, 29, 29, 51, 78, 78, 85, 91, 91, 110, 127, 133, 133, 136, 136, 154, 159], "ζ = 9/8*": [10, 10, 19, 23, 23, 28, 28, 48, 78, 78, 87, 91, 91, 110, 128, 133, 133, 137, 137, 153, 159], "ζ = 3/2": [11, 11, 21, 24, 24, 27, 27, 46, 78, 78, 87, 91, 91, 110, 128, 133, 133, 137, 137, 153, 159]}}, "density_of_states": {"bin_width_cm-1": 10, "percent_of_modes": [0, 1, 2, 9, 10, 6, 8, 6, 6, 8, 4, 7, 5, 12, 11, 5]}, "mean_frequency_cm-1": 93, "mean_frequency_by_element_cm-1": {"In": 93, "Te": 92}, "debye_temperature_of_the_mean_frequency_K": 178, "widest_gap_cm-1": 0, "zero_point_energy_meV_per_atom": 17.2, "vibrational_free_energy_meV_per_atom": {"50 K": 15, "100 K": 7, "200 K": -26, "298 K": -70, "600 K": -252, "1000 K": -552}, "vibrational_entropy_J_per_K_mol_atoms": {"50 K": 10.2, "100 K": 22.8, "200 K": 38.6, "298 K": 48.2, "600 K": 65.5, "1000 K": 78.2}, "isochoric_heat_capacity_J_per_K_mol_atoms": {"50 K": 14.5, "100 K": 21.2, "200 K": 23.9, "298 K": 24.5, "600 K": 24.8, "1000 K": 24.9}, "isochoric_specific_heat_at_298_K_J_per_g_K": 0.2, "mean_on_site_force_constant_N_per_m": {"In": 72, "Te": 75}, "rms_displacement_along_one_axis_at_298_K_Å": {"In": 0.137, "Te": 0.125}, "rms_displacement_along_one_axis_at_0_K_Å": {"In": 0.046, "Te": 0.043}, "rms_displacement_by_axis_at_298_K_Å": {"In": {"c": 0.147, "perpendicular to c": 0.132}, "Te": {"c": 0.122, "perpendicular to c": 0.127}}}, "ground_state": {"method": "r²SCAN+rVV10", "program": "dft", "energy_above_hull_meV_per_atom": 23, "magnetic_order": "none"}, "notes_on_the_results": {"notes": ["The zone's boundary is listed only where a wave doubles the cell. The softest mode there has 70% of its kinetic energy on Te and 30% on In, and moves the atoms mostly perpendicular to c. Te moves furthest.", "The spectrum has no gap wider than 6 cm⁻¹.", "The displacements are rough, since they rest on long waves that slide layers, chains or molecules past one another."]}, "run_times": {"this_property": ["r²SCAN+rVV10 single point (7 atoms, 512 k-points): 17 s on 4 vCPUs (AMD EPYC).", "r²SCAN+rVV10 single point, 33 runs: from 13 s (7 atoms, 1,024 k-points) to 2.0 min (14 atoms, 512 k-points) on 16 vCPUs, summing to 29 min.", "phonopy, phonon spectrum and thermal properties from given force constants (7 atoms): 2 s on 4 vCPUs (AMD EPYC).", "phonopy, phonon density of states from given force constants (7 atoms): 1 s on 4 vCPUs (AMD EPYC).", "phonopy, phonon dispersion from given force constants (7 atoms): 2 s on 4 vCPUs (AMD EPYC).", "Together these used 7.6 vCPU-hours."]}}